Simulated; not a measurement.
{"formula": "K6Si2OS6", "space_group": "P2_1/c", "property": "effective masses", "method": {"name": "r²SCAN+rVV10 without spin–orbit coupling or phonons, as the bare bands' conductivity masses, averaged over each edge's carriers at 300 K", "program": "The DFT code and BoltzTraP2 26.3.1", "known_error": "We have no test on bands as narrow as its holes', whose masses depend strongly on the functional, and whose real carriers often hop as small polarons, while in our tests the electrons' masses of 12 semiconductors were 8% off HSE06's."}, "notes": ["A carrier's mass is the harmonic mean over directions.", "The distance to the next band is the least at one k-point, among the states within 0.1 eV of the edge.", "The remaining notes are on the crystal's structure and ground state.", "The gap in r²SCAN+rVV10 is typically 20 to 30% too narrow, by our tests."], "values": {"electron_mass_mₑ": 0.41, "electron_masses_by_direction_mₑ": {"at 8° from [10−1]": 0.37, "along b": 0.4, "at 6° from [101]": 0.48}, "electron_density_of_states_mass_mₑ": 0.4, "effective_density_of_conduction_states_at_300_K_per_cm3": 6.5e+18, "conduction_bottom_at": "Γ", "distance_to_the_next_conduction_band_eV": 0.73, "hole_mass_mₑ": 8.5, "hole_masses_by_direction_mₑ": {"along b": 6.8, "at 12° from [10−1]": 7.3, "at 10° from [101]": 14}, "hole_density_of_states_mass_mₑ": 9.8, "effective_density_of_valence_states_at_300_K_per_cm3": 7.7e+20, "valence_top_at": "Γ", "distance_to_the_next_valence_band_eV": 0.0}, "structure": {"cell": {"a": 8.623, "b": 11.625, "c": 8.285, "beta": 111.44}, "sites": [["K", "4e", 0.0494, 0.2195, 0.6916], ["K", "4e", 0.2692, 0.5629, 0.2821], ["K", "4e", 0.4954, 0.1707, 0.4892], ["Si", "4e", 0.1851, 0.5106, 0.6508], ["O", "2a", 0, 0, 0], ["S", "4e", 0.1623, 0.0237, 0.3925], ["S", "4e", 0.259, 0.682, 0.6312], ["S", "4e", 0.3313, 0.1161, 0.0885]], "relaxed_in": "r²SCAN+rVV10", "starting_structure": "a calculated one from the Materials Project"}, "ground_state": {"method": "r²SCAN+rVV10", "program": "dft", "energy_above_hull_meV_per_atom": 0, "magnetic_order": "none"}, "run_times": {"this_property": ["r²SCAN+rVV10 single point with band energies, 7 runs (30 atoms, 12 k-points): from 8 s (bands at 1 k-point) to 72 s (bands at 320 k-points) on 16 vCPUs (AMD EPYC), summing to 4.7 min.", "BoltzTraP2, band interpolation and Boltzmann transport (30 atoms, 13 bands, 486 irreducible k-points): 9 s on 4 vCPUs (Intel Xeon).", "Together these used 76 vCPU-minutes."]}}